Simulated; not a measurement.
{"formula": "MnRhPd14", "space_group": "Amm2", "property": "electric field gradients and quadrupole couplings", "method": {"name": "r²SCAN", "program": "our DFT code", "known_error": "In our tests on 74 crystals, none a known magnet or with a U, 83 quadrupole couplings lay typically 10% from the measured ones, but small ones can be far off, and in four salts with nearly degenerate d orbitals Fe's Mössbauer splittings were mostly 1.6 to 3 times too large."}, "notes": ["The gradients are for atoms at rest. Vzz is the tensor's principal value of largest size. A coupling is the size of eQVzz/h, for the isotope's tabulated quadrupole moment Q (Stone, IAEA, INDC(NDS)-0833, 2021). A site's number counts its element's sites in the structure's order.", "The gradients are those of the magnetic state, whose order, uneven filling of the orbitals or slight distortion can give a site a gradient or an asymmetry that the structure's symmetry forbids. Where it makes a site's atoms differ, the largest is given. An NQR line leaves out the hyperfine field of that order, which would split it.", "The remaining notes are on the crystal's structure and ground state.", "A non-collinear magnetic order, of which none was calculated, may be lower.", "r²SCAN can give a metal moments that are too large, or that the real one lacks, and can choose the wrong order."], "caution": "Some of these results are doubtful; see the notes after them.", "structure": {"cell": {"a": 9.054, "b": 5.514, "c": 9.563}, "sites": [["Mn", "2a", 0, 0, 0], ["Rh", "2a", 0, 0, 0.4993], ["Pd", "2b", 0.5, 0, 0.1671], ["Pd", "2b", 0.5, 0, 0.6668], ["Pd", "4c", 0.2477, 0, 0.3347], ["Pd", "4c", 0.2486, 0, 0.8347], ["Pd", "4d", 0, 0.2497, 0.2515], ["Pd", "4e", 0.5, 0.2497, 0.9172], ["Pd", "8f", 0.2453, 0.25, 0.0828]], "relaxed_in": "r²SCAN", "starting_structure": "a calculated one from the Alexandria database"}, "values": {"sites": {"Mn": {"Vzz_1e21_V_per_m2": 0.89, "asymmetry": 0.03, "Vzz_axis": "along c", "isotope": "55Mn", "quadrupole_coupling_size_MHz": 7.13, "highest_NQR_line_MHz": 2.14}, "Rh": {"Vzz_1e21_V_per_m2": -4.54, "asymmetry": 0.65}, "Pd1": {"Vzz_1e21_V_per_m2": -1.78, "asymmetry": 0.09, "isotope": "105Pd", "quadrupole_coupling_size_MHz": 28.4, "highest_NQR_line_MHz": 8.49}, "Pd2": {"Vzz_1e21_V_per_m2": -1.55, "asymmetry": 0.74, "isotope": "105Pd", "quadrupole_coupling_size_MHz": 24.8, "highest_NQR_line_MHz": 6.85}, "Pd3": {"Vzz_1e21_V_per_m2": 1.04, "asymmetry": 0.57, "isotope": "105Pd", "quadrupole_coupling_size_MHz": 16.7, "highest_NQR_line_MHz": 4.74}, "Pd4": {"Vzz_1e21_V_per_m2": 0.85, "asymmetry": 0.07, "isotope": "105Pd", "quadrupole_coupling_size_MHz": 13.6, "highest_NQR_line_MHz": 4.08}, "Pd5": {"Vzz_1e21_V_per_m2": 1.66, "asymmetry": 0.66, "isotope": "105Pd", "quadrupole_coupling_size_MHz": 26.5, "highest_NQR_line_MHz": 7.41}, "Pd6": {"Vzz_1e21_V_per_m2": -0.95, "asymmetry": 0.28, "isotope": "105Pd", "quadrupole_coupling_size_MHz": 15.2, "highest_NQR_line_MHz": 4.49}, "Pd7": {"Vzz_1e21_V_per_m2": 1.24, "asymmetry": 0.44, "isotope": "105Pd", "quadrupole_coupling_size_MHz": 19.8, "highest_NQR_line_MHz": 5.73}}}, "ground_state": {"method": "r²SCAN", "program": "our DFT code", "energy_above_hull_meV_per_atom": 32, "magnetic_order": "ferromagnetic"}, "notes_on_the_results": {"notes": ["By Löwdin's projections, Mn's d orbitals hold 5.44 electrons, and dxy + dx²−y² − (dxz + dyz)/2 − dz² is +0.02, with z along the axis of Vzz. These counts move charge from anions to cations, so they compare only between sites with like neighbours, and to about 0.03 electron. A positive imbalance makes Vzz more positive, but uneven p orbitals, which aren't counted, often outweigh it.", "The gradient at Pd1, Pd2, Pd3, Pd4, Pd5, Pd6 and Pd7 is what is left of large parts that cancel. In our repeats of gradients over 0.3 × 10²¹ V/m² that passed our other checks, our DFT code's and VASP's sizes differed by over a quarter at 3 of 36 sites of Pd and 12 of 55 of Pt.", "At Rh, Pd1, Pd2, Pd3, Pd4, Pd5, Pd6 and Pd7, a coarser mesh of k-points may change the gradient by up to a quarter, or by 0.04 × 10²¹ V/m² where it is small.", "The remaining notes are on the crystal's structure and ground state.", "The ground state leaves out spin–orbit coupling, which is strong on Rh, and can change or remove the moments, and with them the order and any gap."]}, "run_times": {"this_property": ["Our DFT code, r²SCAN single point with electric field gradients, 2 runs (16 atoms, spin-polarised): 88 s (384 k-points) and 5.2 min (768 k-points) on 16 vCPUs.", "Our DFT code, r²SCAN single point (16 atoms, 1,008 k-points, spin-polarised): 2.6 min on 16 vCPUs (AMD EPYC).", "Together these used 2.5 vCPU-hours."]}}